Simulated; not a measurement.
{"formula": "Re", "space_group": "P6_3/mmc", "property": "sound speeds, the Debye temperature, and rough estimates of the thermal conductivity", "method": {"name": "Christoffel's equation for sound, starting from the crystal as relaxed in optB88-vdW", "program": "VASP 6.6.1", "run_in": "optB88-vdW", "by_quantity": ["Debye temperature, longitudinal speed of sound, transverse speed of sound: optB88-vdW, from the elastic constants"], "in_general": "The elastic constants, from strained cells in the ground state's own method, give the speeds and the Debye temperature. Cahill's model gives the conductivity of a glass, and Slack's formula a rough one for the crystal, with no scattering calculated and the anharmonicity guessed from Poisson's ratio. In our test on 51 measured crystals, with r²SCAN's elastic constants, Slack's was typically off by a factor of 2.6, either way. The ground state's own program gives the stresses. Our own scripts fit the elastic constants to them, and apply the published formulas."}, "values": {"longitudinal_sound_speed_of_a_polycrystal_in_km/s": 5.34, "shear_sound_speed_of_a_polycrystal_in_km/s": 2.87, "Debye_mean_of_the_sound_speeds_in_km/s": 3.2, "highest_sound_speed_in_any_direction_in_km/s": 5.63, "lowest_sound_speed_in_any_direction_in_km/s": 2.71, "acoustic_impedance_of_a_polycrystal_in_MRayl": 110.1, "Debye_temperature_from_the_elastic_constants_in_K": 386, "least_lattice_thermal_conductivity_at_300_K_by_Cahill's_model_in_W/(m_K)": 0.9, "lattice_thermal_conductivity_at_300_K_by_Slack's_formula_in_W/(m_K)": null}, "structure": {"cell": {"a": 2.78, "c": 4.48}, "sites": [["Re", "2c", "1/3", "2/3", 0.25]], "relaxed_in": "optB88-vdW", "starting_structure": "a measured one from the Crystallography Open Database"}, "notes_on_the_results": {"notes": ["Sound, from the elastic constants by VASP's optB88-vdW: in a polycrystal 5.34 km/s lengthwise and 2.87 in shear, from a bulk modulus of 362 GPa, a shear modulus of 170 GPa and a density of 20.62 g/cm³. Its acoustic impedance is 110.1 MRayl.", "The three waves' speeds in km/s are 5.39, 2.86 and 2.71 along a; 5.63, 2.71 and 2.71 along c. Over all directions they range from 2.71 to 5.63.", "Debye temperature: 386 K, from a mean speed of 3.20 km/s, which is over the single crystal's directions and weights the slowest waves most.", "Cahill's model gives 0.90 W/(m K) at 300 K for the conductivity that its lattice would have as a glass, which is roughly the least that it could have.", "In optB88-vdW it is a metal, whose electrons carry and scatter heat, so Slack's estimate is left out."]}, "run_times": {"this_calculation": ["The learned potential PET-OMat, finite-difference Hessian to precondition DFT's relaxation, 4 runs (2 atoms): 1 to 9 s each on 4 vCPUs (AMD EPYC), summing to 20 s.", "VASP, optB88-vdW relaxation in a fixed cell for the elastic constants, 4 runs (2 atoms, 15,138 k-points): from 46 s (1 step) to 34 min (8 steps) on 16 vCPUs, summing to 54 min.", "Together these used 14 vCPU-hours."]}}